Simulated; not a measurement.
{"formula": "Y2Ir2Ga", "space_group": "Immm", "property": "electric field gradients and quadrupole couplings", "method": {"name": "r²SCAN", "program": "dft", "known_error": "These runs use's own PAW data, which differ from the ground state's."}, "notes": ["The gradients are for atoms at rest. Vzz is the tensor's principal value of largest size. A coupling is the size of eQVzz/h, for the isotope's tabulated quadrupole moment Q (Stone, IAEA, INDC(NDS)-0833, 2021).", "Spin–orbit coupling is left out, which can move the gradients at and beside Ir. In our tests it moved some heavy elements' by next to nothing, and Bi's in Bi₂Se₃ by over half."], "caution": "Some of these results are doubtful; see the notes after them.", "values": {"sites": {"Y": {"Vzz_1e21_V_per_m2": -7.27, "asymmetry": 0.36}, "Ir": {"Vzz_1e21_V_per_m2": -37.3, "asymmetry": 0.79, "Vzz_axis": "along b (towards a neighbouring Ir)", "isotope": "191Ir", "quadrupole_coupling_size_MHz": 737, "highest_NQR_line_MHz": 405}, "Ga": {"Vzz_1e21_V_per_m2": 13.7, "asymmetry": 0.56, "isotope": "69Ga", "quadrupole_coupling_size_MHz": 56.6, "highest_NQR_line_MHz": 29.7}}}, "structure": {"cell": {"a": 4.119, "b": 5.8, "c": 8.415}, "sites": [["Y", "4i", 0, 0, 0.3009], ["Ir", "4g", 0, 0.2619, 0], ["Ga", "2b", 0, 0.5, 0.5]], "relaxed_in": "r²SCAN", "starting_structure": "a calculated one, made by putting other elements into a structure from the Materials Project or the Crystallography Open Database and relaxing it with the learned potential PET-OMat"}, "ground_state": {"method": "r²SCAN", "program": "dft", "energy_above_hull_meV_per_atom": 0, "magnetic_order": "none"}, "notes_on_the_results": {"notes": ["By Löwdin's projections in the DFT code, Ir's d orbitals hold 8.15 electrons, and dxy + dx²−y² − (dxz + dyz)/2 − dz² is +0.11, with z along the axis of Vzz. These counts move charge from anions to cations, so they compare only between sites with like neighbours, and to about 0.03 electron. A positive imbalance makes Vzz more positive, but uneven p orbitals, which aren't counted, often outweigh it.", "The gradient at Ir is less sure than the known error says.", "At Y and Ga, a coarser mesh of k-points may change the gradient by up to a quarter, or by 0.04 × 10²¹ V/m² where it is small."]}, "run_times": {"this_property": ["r²SCAN single point with electric field gradients (5 atoms, 4,000 k-points): 60 s on 4 vCPUs (Intel Xeon).", "r²SCAN single point with electric field gradients on a coarser k-mesh as a check (5 atoms, 1,944 k-points): 20 s on 4 vCPUs (Intel Xeon).", "r²SCAN single point (5 atoms, 864 k-points): 17 s on 4 vCPUs (AMD EPYC).", "Together these used 6.5 vCPU-minutes."]}}